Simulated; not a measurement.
{"formula": "FeAlF5", "space_group": "Immm", "property": "dielectric response", "method": {"name": "r²SCAN+U (U = 2.5 eV on Fe) finite displacements for the vibrations and the Born charges, by forces and Berry phases, and HSE06 perturbation theory for the electronic permittivity, at 0 K, in its magnetic order and averaged over that order's domains", "program": "dft", "known_error": "In our tests of this method on magnetic insulators in which HSE06 gave a value, most of them with a U, the electronic permittivity was typically 5% from the measured one (12 crystals, whose mean errors reached 10%), and the static one typically 7% (15, many measured at room temperature, whose mean errors reached 21%)."}, "notes": ["Perturbation theory here doesn't take r²SCAN with spin, so the electronic permittivity is HSE06's, on the same structure.", "The indices and the reflectance, at normal incidence, hold well below the gap and above the vibrations, and the polarisability is by Clausius and Mossotti's relation. A single permittivity is a mean over directions, and the single index and the reflectance follow from the mean electronic permittivity. The principal indices are listed lowest first, and the birefringence is their spread.", "Tensors have x along a and y in the plane of a and b, and a Born tensor is that of the atom at its site's listed position, with a row for each direction of the field. An element's sites are numbered in the structure's order.", "The listed frequencies are harmonic, at Γ and transverse, with each degenerate set given once. Stability away from Γ wasn't calculated.", "The remaining notes are on the crystal's structure and ground state.", "In our tests on five chlorides and bromides, the gap in r²SCAN with a U was up to 1.5 eV too narrow. We have tested no fluoride, whose gap may be several eV too narrow.", "r²SCAN+U can choose the wrong magnetic order, or give one to a crystal that really has none."], "caution": "Some of these results are doubtful; see the notes after them.", "structure": {"cell": {"a": 3.564, "b": 6.205, "c": 7.476}, "sites": [["Fe", "2a", 0, 0, 0], ["Al", "2c", 0.5, 0.5, 0], ["F", "2d", 0.5, 0, 0.5], ["F", "4h", 0, 0.2926, 0.5], ["F", "4i", 0, 0, 0.2605]], "relaxed_in": "r²SCAN+U (U = 2.5 eV on Fe)", "starting_structure": "a measured one from the Crystallography Open Database"}, "values": {"static_permittivity": 6.2, "electronic_permittivity": 2.06, "ionic_permittivity": 4.13, "refractive_index": 1.44, "principal_refractive_indices": [1.433, 1.438, 1.44], "birefringence": 0.007, "reflectance_below_the_gap": 0.032, "electronic_polarisability_Å3_per_formula_unit": 5.17, "static_permittivity_tensor": [[6.92, 0, 0], [0, 6.85, 0], [0, 0, 4.82]], "electronic_permittivity_tensor": [[2.07, 0, 0], [0, 2.05, 0], [0, 0, 2.07]], "born_charges_e": [{"site": "Fe", "mean": 2.26, "tensor": [[2.38, 0, 0], [0, 1.88, 0], [0, 0, 2.51]]}, {"site": "Al", "mean": 3.06, "tensor": [[2.94, 0, 0], [0, 3.09, 0], [0, 0, 3.14]]}, {"site": "F1", "mean": -1.07, "tensor": [[-1.62, 0, 0], [0, -0.88, 0], [0, 0, -0.72]]}, {"site": "F2", "mean": -1.07, "tensor": [[-1.16, 0, 0], [0, -1.36, 0], [0, 0, -0.69]]}, {"site": "F3", "mean": -1.05, "tensor": [[-0.69, 0, 0], [0, -0.69, 0], [0, 0, -1.77]]}], "infrared_active_frequencies_cm-1": [136, 175, 202, 235, 263, 269, 347, 392, 462, 553, 628, 708], "permittivity_that_each_adds": [0.9, 1.25, 0.0, 0.01, 0.0, 0.55, 0.6, 0.03, 0.03, 0.31, 0.33, 0.12], "other_optical_frequencies_cm-1": [26, 212, 279, 310, 436, 612], "highest_polar_longitudinal_frequency_cm-1": 787}, "ground_state": {"method": "r²SCAN+U", "program": "dft", "energy_above_hull_meV_per_atom": 16, "magnetic_order": "antiferromagnetic"}, "notes_on_the_results": {"notes": ["Of the 4.13 that the ions add to the mean permittivity, 1.25 comes from the vibration at 175 cm⁻¹ (kinetic energy 58% Fe and 42% F), 0.90 from that at 136 cm⁻¹ (57% Fe and 36% F) and 0.60 from that at 347 cm⁻¹ (62% F and 35% Al). The polar vibrations' mean frequency, weighted by what each adds and taken over inverse squares, is 199 cm⁻¹.", "The lowest optical vibration's kinetic energy is 100% F, and the highest one's 73% F and 27% Al.", "The lowest vibration at Γ, at 26 cm⁻¹, is too near zero to tell whether the crystal would distort.", "The structure's symmetry forbids piezoelectricity.", "For comparison, the crystal was relaxed again and calculated wholly in PBEsol, with a U of 3.5 eV on Fe. Its volume there is 0.7% larger. That gives a mean electronic permittivity of 2.23 and a static one of 7.04, with the lowest vibration at 39 cm⁻¹. That relaxation, and any run in PBEsol with phonons or Berry phases, count in this record's times, but not in its values."]}, "run_times": {"this_property": ["r²SCAN+U finite-difference Γ-point phonons with their ground state (14 atoms, 63 k-points, spin-polarised): 6.4 min on 16 vCPUs (AMD EPYC).", "r²SCAN+U single point with Berry-phase polarisation, 8 runs (14 atoms, 100 k-points, spin-polarised): 40 to 80 s each on 4 vCPUs (AMD EPYC), summing to 9.4 min.", "r²SCAN+U single point with Berry-phase polarisation, 7 runs (14 atoms, 100 k-points, spin-polarised): 26 to 43 s each on 16 vCPUs (AMD EPYC), summing to 3.8 min.", "HSE06 single point (14 atoms, 16 k-points, spin-polarised): 49 s on 16 vCPUs (AMD EPYC).", "HSE06 DFPT permittivity and Born charges with their ground state (14 atoms, 16 k-points, spin-polarised): 5.3 min on 16 vCPUs (AMD EPYC).", "PBEsol+U single point, 4 runs (14 atoms, spin-polarised): from 5 s (32 k-points, light settings) to 7 s (63 k-points) on 4 vCPUs (AMD EPYC), summing to 24 s.", "PBEsol+U single point (14 atoms, 243 k-points, spin-polarised): 8 s on 16 vCPUs (AMD EPYC).", "PBEsol+U search for the lowest filling of the orbitals, 2 runs (14 atoms, 18 k-points, spin-polarised, light settings): 3 to 10 s each on 4 vCPUs (AMD EPYC).", "PBEsol+U relaxation (14 atoms, 63 k-points, spin-polarised, 6 steps): 8 s on 16 vCPUs (AMD EPYC).", "PBEsol+U single point with band energies, 2 runs (14 atoms, 243 k-points, spin-polarised): 9 s (bands at 31 k-points) and 14 s (bands at 107 k-points) on 16 vCPUs (AMD EPYC).", "PBEsol+U DFPT Γ-point phonons, permittivity and Born charges with their ground state (14 atoms, 60 k-points, spin-polarised): 3.7 min on 16 vCPUs (AMD EPYC).", "Together these used 6.2 vCPU-hours."]}}